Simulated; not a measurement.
{"formula": "Ir3Zn", "space_group": "I4/mmm", "property": "electric field gradients and quadrupole couplings", "method": {"name": "r²SCAN", "program": "dft", "known_error": "These runs use's own PAW data, which differ from the ground state's."}, "notes": ["The gradients are for atoms at rest. Vzz is the tensor's principal value of largest size. A coupling is the size of eQVzz/h, for the isotope's tabulated quadrupole moment Q (Stone, IAEA, INDC(NDS)-0833, 2021). A site's number counts its element's sites in the structure's order.", "Spin–orbit coupling is left out, which can move the gradients at and beside Ir. In our tests it moved some heavy elements' by next to nothing, and Bi's in Bi₂Se₃ by over half."], "caution": "Some of these results are doubtful; see the notes after them.", "values": {"sites": {"Ir1": {"Vzz_1e21_V_per_m2": -11.8, "asymmetry": 0.0, "Vzz_axis": "along c", "isotope": "191Ir", "quadrupole_coupling_size_MHz": 233, "highest_NQR_line_MHz": 117}, "Ir2": {"Vzz_1e21_V_per_m2": 6.74, "asymmetry": 0.0, "Vzz_axis": "along c", "isotope": "191Ir", "quadrupole_coupling_size_MHz": 133, "highest_NQR_line_MHz": 66.5}, "Zn": {"Vzz_1e21_V_per_m2": 0.42, "asymmetry": 0.0, "isotope": "67Zn", "quadrupole_coupling_size_MHz": 1.23, "highest_NQR_line_MHz": 0.37}}}, "structure": {"cell": {"a": 3.839, "c": 7.585}, "sites": [["Ir", "2a", 0, 0, 0], ["Ir", "4d", 0, 0.5, 0.25], ["Zn", "2b", 0, 0, 0.5]], "relaxed_in": "r²SCAN", "starting_structure": "a calculated one from the Alexandria database"}, "ground_state": {"method": "r²SCAN", "program": "dft", "energy_above_hull_meV_per_atom": 41, "magnetic_order": "none"}, "notes_on_the_results": {"notes": ["By Löwdin's projections in the DFT code, Ir1's d orbitals hold 7.98 electrons, and dxy + dx²−y² − (dxz + dyz)/2 − dz² is +0.05, with z along the axis of Vzz; Ir2's d orbitals hold 8.07 electrons, and dxy + dx²−y² − (dxz + dyz)/2 − dz² is −0.05, with z along the axis of Vzz. These counts move charge from anions to cations, so they compare only between sites with like neighbours, and to about 0.03 electron. A positive imbalance makes Vzz more positive, but uneven p orbitals, which aren't counted, often outweigh it.", "The gradient at Ir1 and Ir2 is less sure than the known error says.", "At Zn, a coarser mesh of k-points may change the gradient by up to a quarter, or by 0.04 × 10²¹ V/m² where it is small.", "The remaining notes are on the crystal's structure and ground state.", "The crystal lies 41 meV per atom above another structure of this formula, one from OQMD in space group Imm2."]}, "run_times": {"this_property": ["r²SCAN single point with electric field gradients (4 atoms, 18,000 k-points): 50 s on 4 vCPUs (Intel Xeon).", "r²SCAN single point with electric field gradients on a coarser k-mesh as a check (4 atoms, 6,615 k-points): 40 s on 4 vCPUs (Intel Xeon).", "r²SCAN single point (4 atoms, 3,888 k-points): 14 s on 4 vCPUs (AMD EPYC).", "Together these used 6.9 vCPU-minutes."]}}